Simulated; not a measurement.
{"formula": "FeS2", "space_group": "Pa-3", "property": "relaxed structure and ground state", "method": {"name": "LDA", "program": "dft", "in_general": "The crystal is relaxed with density functional theory in a plane-wave PAW code, using LDA, the local density approximation, with spin. DFT starts from a learned potential's guess (PET-MAD or PET-OMat) where that lies near the starting structure, and from the starting structure too where the guess goes far. A few collinear magnetic orders are tried wherever a moment survives, and the relaxation keeps the starting symmetry unless such an order lowers it. All this is at 0 K, for perfectly ordered crystals, without zero-point energy, spin–orbit coupling, a Hubbard U or long-range dispersion forces.", "caveats": ["Its PAW files were made for PBE, and in tests two programs' LDA formation energies typically differed by 0.01 eV per atom, and by 0.02 in oxides."]}, "structure": {"cell": {"a": 5.284}, "sites": [["Fe", "4a", 0, 0, 0], ["S", "8c", 0.3813, 0.3813, 0.3813]], "relaxed_in": "LDA", "starting_structure": "a measured one from the Crystallography Open Database", "before_relaxation": {"space_group": "Pa-3", "cell": {"a": 5.418}, "sites": [["Fe", "4a", 0, 0, 0], ["S", "8c", 0.3848, 0.3848, 0.3848]]}}, "values": {"volume_Å3_per_atom": 12.3, "density_g_per_cm3": 5.4, "formation_energy_eV_per_atom": -0.781, "band_gap_eV": 0.19, "least_direct_gap_eV": 0.28, "magnetic_order": "none"}, "measured": ["Measured at 295 K: a = 5.418 Å (Zuñiga-Puelles et al., Dalton Transactions, 2019; COD 7700358). The relaxed volume is 7.2% smaller. In the measured cell, the relaxed fractional coordinates put every atom within 0.04 Å of its measured place."], "notes_on_the_results": {"notes": ["Relaxed FeS₂: space group Pa-3, 12 atoms in the primitive cell, 12.30 Å³ per atom, 5.40 g/cm³", "Neighbours: Fe has 6 S at 2.20 Å [FeS₆ octahedron, angles 85 to 95°]. S has 1 S at 2.17 Å and 3 Fe at 2.20 Å. The shortest Fe–Fe distance is 3.74 Å.", "Formation energy: −0.781 eV per atom, from hcp Fe (space group P6_3/mmc; LDA puts this form 160 meV per atom lower than bcc Fe) and orthorhombic S₈ (space group Fddd).", "Magnetism: no moments. No lower state came from starting with parallel or opposed spins.", "Band gap (LDA): 0.19 eV, indirect, from a point near k = (0.43, 0, 0) to Γ. The least direct gap is 0.28 eV, at Γ. Here k is in the reciprocal axes of the conventional cell."]}, "run_times": {"this_calculation": ["LDA single point, 8 runs (12 atoms): from 4 s (256 k-points) to 20 s (54 k-points, spin-polarised) on 4 vCPUs (Intel Xeon), summing to 84 s.", "LDA single point, 4 runs (spin-polarised, light settings): from 25 s (24 atoms, 5×5×5 k-mesh) to 43 s (24 atoms, 128 k-points) on 16 vCPUs (Intel Xeon), summing to 2.3 min.", "LDA relaxation (12 atoms, 128 k-points, 5 steps): 26 s on 4 vCPUs (Intel Xeon).", "LDA single point with band energies, 2 runs (12 atoms, 250 k-points): 7 s (bands at 29 k-points) and 9 s (bands at 59 k-points) on 4 vCPUs (Intel Xeon).", "Together these used 45 vCPU-minutes."]}}